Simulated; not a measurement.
{"material": "amorphous SiO₂/largely crystalline HfO₂ with an oxide layer of 50% Ag and 50% Dy", "family": "dipole layers between amorphous silica and largely crystalline hafnia", "design": {"dopant": "Ag", "codopant": "Dy", "share": 50}, "added_cations_1e14_per_cm2": {"Ag": 3.63, "Dy": 3.63}, "method": "Learned potentials made this structure. NEP89 quenched the two films, and PET-MAD relaxed them, and then, with every mass set to 25 u, melted the middle of the stack at 5000 K, held it at 3200 K for 4.5 ps, cooled it to 1400 K in 9 ps and then to 100 K, and relaxed it. r²SCAN in our DFT code at 500 eV (PAW, Γ point, dipole correction) then relaxed it for up to 12 steps, towards 0.12 eV/Å. Atoms tagged 0 stayed where the potentials put them, and those tagged 2 moved as one body. The undoped stacks' and crystalline oxides' values were calculated beforehand in our DFT code, with the same PAW files. A threshold shift is the vacuum step of a blank, which is the same stack with a layer of HfO₂, less this stack's. The learned potential is poor for open 4f shells, so it melted Y in place of Dy, and only the DFT relaxation tells the two apart. There Dy is trivalent, with its 4f electrons held in the core, so their levels are left out of the gap.", "check_against_measurements": "This method missed its check: for six elements, differences between mean shifts were 0.32 V off, where 0.25 was allowed and predicting no change gives 0.44. That supports a large change's direction, and not its size. The other quantities are unchecked. No measured shift was compared for Ag. Measured with Dy alone, in other stacks: about −0.25 V from a 1 nm cap, of which an unknown share reached the interface (Van Elshocht et al., Journal of Vacuum Science and Technology B 27, 209, 2009).", "limits": "There is no silicon channel, gate metal or fixed charge, and the layer was put at the interface by hand. The potentials have no explicit long-range electrostatics. PET-MAD's energies favour large dipoles more than r²SCAN's do, so it probably exaggerates differences between layers. The slab's free faces can set its gap. The melt's height is fixed by an assumed volume for each oxide, which the added thickness mostly repeats.", "note": "This is one small glass. Its step scatters from glass to glass by 0.6 to 1.2 V, depending on the layer, so only the mean of many is a prediction. A state's shares are as our DFT code divides it among the atoms, and another division would give other shares.", "caution": "Some of these results are doubtful; see the notes after them.", "zero_of_the_shifts": "The blank only adds HfO₂ to HfO₂, which should shift nothing, yet its vacuum step lies 0.26 ± 0.05 V from that of the stack with no layer, for an unknown cause. So the zero of these shifts is unsure by about that much, and those from the blank were mostly more negative than the measured ones.", "threshold_shift_of_all_cells_V": {"mean": -0.834, "standard_error": 0.084, "cells": 120, "mean_from_the_stack_with_no_layer": -0.566}, "r2SCAN": {"vacuum_step_hafnia_less_silica_eV": 0.044, "slab_gap_eV": 2.663, "highest_filled_state_shares": {"O": 0.79, "Si": 0.0, "Hf": 0.04, "Dy": 0.0, "Ag": 0.16}, "lowest_empty_state_shares": {"O": 0.49, "Si": 0.07, "Hf": 0.03, "Dy": 0.01, "Ag": 0.4}, "threshold_shift_V": -1.615, "largest_force_left_eV_per_angstrom": 0.103, "dopants": {"Ag": {"effective_coordination_number": 2.87, "oxygen_bond_angstrom": 2.316, "share_of_its_oxygens_on_Si": 0.67, "share_of_its_oxygens_on_Hf": 0.58}, "Dy": {"effective_coordination_number": 4.92, "oxygen_bond_angstrom": 2.242, "share_of_its_oxygens_on_Si": 0.32, "share_of_its_oxygens_on_Hf": 0.84}}, "Si_O_Si_bridges": 43, "oxygens_on_one_Si": 10, "O_O_bonds": 0}, "structure_from_the_learned_potentials": {"cell_angstrom": [10.5, 10.5, 29.0], "elements": "O Si Si O O Si Si O O Si O O O O O O Si Si O O O O O Si O O O O O Si O O Si Si Si O O O O O Si O Si O O Si O Si O O O O O O Si Si Si O Si O Si O O O O O Si Si Si O O O O O O O Hf O O Hf Hf O Hf O Hf O O Hf O O O Hf O O Hf O Hf O O Hf O O O O Hf O O O Hf Hf O O O Hf O Hf O Hf O O O Hf O Hf O Hf O O O Hf O O Hf O O Hf O Hf O O O Hf O O Dy O Dy Ag O O O Dy O O Ag Dy O Ag Ag O", "tags": "0111011010010010000011001111000001011000110100110100011000110100110110001221211212112121121222211112112222122112222121112112211212111221221121221111111111111111", "positions_angstrom": [[3.617, 1.126, 7.468], [9.921, 10.465, 12.135], [5.826, 3.222, 12.928], [7.408, 0.686, 9.92], [2.63, 7.328, 5.642], [7.101, 5.79, 11.633], [3.723, 1.724, 11.449], [6.095, 4.151, 5.879], [6.411, 0.046, 15.199], [1.507, 3.139, 6.264], [9.418, 0.23, 6.095], [1.862, 8.16, 10.057], [2.141, 4.634, 6.025], [0.182, 6.115, 6.087], [4.987, 0.759, 11.047], [10.441, 2.784, 5.932], [6.279, 2.517, 6.069], [1.749, 6.162, 6.418], [7.219, 9.412, 6.947], [8.988, 1.961, 8.018], [10.345, 1.033, 13.259], [5.475, 2.991, 14.473], [2.459, 2.173, 5.368], [8.832, 9.543, 7.048], [6.205, 2.932, 10.2], [4.487, 8.399, 11.255], [0.679, 9.463, 11.842], [9.78, 7.375, 13.919], [9.32, 8.074, 6.652], [2.61, 7.685, 8.737], [4.846, 8.746, 6.408], [6.202, 2.205, 7.668], [6.778, 5.261, 6.869], [6.052, 8.975, 15.356], [9.443, 6.507, 7.023], [9.742, 0.865, 10.707], [6.829, 2.0, 12.401], [1.699, 2.822, 7.859], [9.465, 6.393, 8.655], [7.808, 2.2, 5.617], [8.379, 8.062, 13.451], [5.924, 6.244, 10.631], [3.26, 8.761, 6.185], [0.35, 4.639, 10.172], [5.09, 1.649, 5.352], [9.194, 1.832, 6.394], [2.853, 1.876, 10.067], [0.984, 7.911, 11.403], [9.324, 9.931, 8.547], [8.366, 5.202, 10.804], [3.969, 6.852, 9.051], [2.619, 8.9, 7.663], [6.53, 4.688, 8.369], [8.694, 9.498, 12.647], [6.437, 1.486, 10.907], [3.077, 2.262, 8.495], [6.088, 8.315, 7.314], [6.265, 6.781, 6.824], [9.746, 5.779, 10.128], [4.369, 3.098, 12.088], [3.602, 1.123, 5.837], [2.846, 1.042, 12.614], [8.343, 5.433, 6.524], [1.749, 6.509, 8.025], [4.624, 8.787, 14.574], [7.366, 8.22, 14.723], [5.746, 3.326, 8.746], [8.906, 0.818, 9.273], [5.117, 7.537, 10.082], [5.972, 8.356, 8.947], [3.092, 10.142, 5.335], [4.138, 3.494, 8.595], [9.571, 1.401, 18.506], [0.316, 7.918, 21.642], [0.365, 9.669, 23.597], [7.908, 7.706, 18.093], [1.731, 9.667, 22.122], [1.877, 7.326, 12.608], [7.824, 2.658, 16.34], [6.98, 2.66, 22.14], [8.995, 8.04, 19.788], [5.568, 0.915, 21.652], [8.059, 2.561, 18.31], [7.069, 9.407, 20.032], [9.571, 4.412, 23.232], [2.439, 8.106, 17.671], [8.424, 9.665, 23.662], [0.563, 4.636, 19.513], [9.957, 6.415, 19.182], [8.091, 4.41, 21.854], [1.95, 6.237, 19.992], [6.98, 6.162, 22.14], [3.166, 9.665, 23.656], [8.425, 6.165, 23.662], [1.73, 2.666, 22.119], [6.776, 6.255, 20.026], [2.94, 8.051, 19.582], [10.165, 7.068, 11.057], [6.749, 2.696, 20.003], [6.983, 9.662, 22.136], [6.616, 1.052, 17.998], [1.904, 9.642, 20.118], [5.61, 2.661, 23.612], [5.564, 4.41, 21.654], [1.73, 6.167, 22.122], [2.846, 7.918, 21.838], [4.494, 9.512, 19.179], [8.094, 7.912, 21.848], [9.57, 7.914, 23.232], [5.519, 4.559, 19.343], [4.476, 6.668, 18.949], [5.565, 7.906, 21.653], [8.424, 2.66, 23.665], [9.572, 0.914, 23.231], [5.61, 6.159, 23.613], [1.56, 1.758, 14.145], [0.314, 4.416, 21.64], [5.38, 0.925, 19.524], [1.419, 2.689, 19.903], [1.612, 4.352, 17.853], [0.367, 2.667, 23.598], [2.827, 2.645, 17.862], [9.386, 4.029, 18.726], [4.313, 4.415, 23.234], [5.609, 9.663, 23.603], [0.632, 5.63, 14.325], [10.032, 5.427, 15.83], [2.848, 0.915, 21.836], [4.226, 4.276, 17.718], [4.313, 7.914, 23.234], [6.879, 4.474, 17.991], [5.621, 8.566, 16.879], [0.594, 0.698, 19.43], [2.844, 4.419, 21.838], [0.366, 6.165, 23.598], [6.126, 1.745, 16.05], [0.319, 0.92, 21.64], [4.314, 0.914, 23.232], [0.957, 3.72, 13.634], [4.188, 2.461, 19.47], [8.097, 0.913, 21.845], [6.064, 8.028, 18.887], [3.167, 2.666, 23.649], [3.167, 6.168, 23.653], [3.313, 9.098, 12.963], [2.18, 2.501, 15.818], [3.283, 9.936, 16.717], [2.523, 4.894, 10.001], [7.576, 7.081, 12.452], [4.315, 1.39, 16.935], [10.014, 9.508, 19.338], [8.66, 5.698, 17.487], [2.347, 5.961, 15.174], [1.971, 0.763, 17.966], [10.333, 3.133, 11.709], [2.92, 5.954, 17.263], [2.109, 10.289, 14.83], [0.567, 8.85, 14.81], [3.581, 4.134, 14.838], [6.508, 4.655, 12.636]]}, "structure_after_r2SCAN": {"cell_angstrom": [10.5, 10.5, 29.0], "elements": "O Si Si O O Si Si O O Si O O O O O O Si Si O O O O O Si O O O O O Si O O Si Si Si O O O O O Si O Si O O Si O Si O O O O O O Si Si Si O Si O Si O O O O O Si Si Si O O O O O O O Hf O O Hf Hf O Hf O Hf O O Hf O O O Hf O O Hf O Hf O O Hf O O O O Hf O O O Hf Hf O O O Hf O Hf O Hf O O O Hf O Hf O Hf O O O Hf O O Hf O O Hf O Hf O O O Hf O O Dy O Dy Ag O O O Dy O O Ag Dy O Ag Ag O", "tags": "0111011010010010000011001111000001011000110100110100011000110100110110001221211212112121121222211112112222122112222121112112211212111221221121221111111111111111", "positions_angstrom": [[3.617, 1.126, 7.468], [10.074, 10.573, 12.075], [5.923, 3.292, 12.851], [7.503, 0.688, 9.954], [2.63, 7.328, 5.642], [7.149, 5.872, 11.579], [3.812, 1.735, 11.419], [6.095, 4.151, 5.879], [6.616, 0.238, 14.879], [1.507, 3.139, 6.264], [9.418, 0.23, 6.095], [1.848, 8.194, 10.026], [2.141, 4.634, 6.025], [0.182, 6.115, 6.087], [5.07, 0.771, 11.017], [10.441, 2.784, 5.932], [6.279, 2.517, 6.069], [1.749, 6.162, 6.418], [7.219, 9.412, 6.947], [8.988, 1.961, 8.018], [10.492, 1.177, 13.157], [5.624, 3.101, 14.403], [2.459, 2.173, 5.368], [8.832, 9.543, 7.048], [6.265, 2.93, 10.172], [4.444, 8.422, 11.229], [0.824, 9.518, 11.876], [9.941, 7.518, 13.701], [9.32, 8.074, 6.652], [2.61, 7.685, 8.737], [4.846, 8.746, 6.408], [6.202, 2.205, 7.668], [6.778, 5.261, 6.869], [6.26, 9.176, 15.104], [9.443, 6.507, 7.023], [9.904, 0.909, 10.618], [6.928, 2.065, 12.362], [1.699, 2.822, 7.859], [9.465, 6.393, 8.655], [7.808, 2.2, 5.617], [8.533, 8.171, 13.266], [5.928, 6.273, 10.61], [3.26, 8.761, 6.185], [0.441, 4.775, 10.283], [5.09, 1.649, 5.352], [9.194, 1.832, 6.394], [2.895, 1.86, 10.062], [0.972, 7.963, 11.371], [9.324, 9.931, 8.547], [8.408, 5.237, 10.779], [3.969, 6.852, 9.051], [2.619, 8.9, 7.663], [6.53, 4.688, 8.369], [8.807, 9.623, 12.489], [6.516, 1.499, 10.899], [3.077, 2.262, 8.495], [6.088, 8.315, 7.314], [6.265, 6.781, 6.824], [9.78, 5.852, 10.141], [4.456, 3.125, 12.026], [3.602, 1.123, 5.837], [2.95, 1.058, 12.586], [8.343, 5.433, 6.524], [1.749, 6.509, 8.025], [4.792, 9.001, 14.392], [7.543, 8.351, 14.546], [5.746, 3.326, 8.746], [8.971, 0.829, 9.27], [5.106, 7.558, 10.082], [5.972, 8.356, 8.947], [3.092, 10.142, 5.335], [4.138, 3.494, 8.595], [10.223, 1.776, 17.917], [0.79, 8.182, 21.237], [0.839, 9.933, 23.191], [8.317, 8.033, 17.716], [2.205, 9.932, 21.716], [1.872, 7.25, 12.5], [8.292, 2.782, 15.9], [7.454, 2.925, 21.735], [9.454, 8.364, 19.39], [6.043, 1.18, 21.246], [8.588, 2.781, 17.88], [7.58, 9.654, 19.664], [10.046, 4.676, 22.827], [2.866, 8.398, 17.343], [8.898, 9.929, 23.257], [0.955, 4.935, 19.126], [10.387, 6.719, 18.792], [8.565, 4.675, 21.448], [2.392, 6.491, 19.564], [7.454, 6.426, 21.735], [3.641, 9.93, 23.251], [8.9, 6.429, 23.257], [2.205, 2.931, 21.714], [7.286, 6.473, 19.582], [3.41, 8.325, 19.241], [10.115, 7.226, 10.967], [7.254, 2.922, 19.589], [7.457, 9.927, 21.73], [7.249, 1.192, 17.677], [2.308, 9.882, 19.725], [6.084, 2.925, 23.207], [6.038, 4.674, 21.248], [2.204, 6.432, 21.716], [3.32, 8.182, 21.432], [4.95, 9.775, 18.931], [8.568, 8.177, 21.443], [10.044, 8.178, 22.826], [5.962, 4.757, 18.962], [4.918, 6.915, 18.628], [6.04, 8.171, 21.248], [8.898, 2.925, 23.26], [10.046, 1.178, 22.826], [6.085, 6.423, 23.207], [1.764, 1.834, 14.132], [0.788, 4.68, 21.235], [5.836, 1.24, 19.074], [1.912, 2.976, 19.511], [2.004, 4.582, 17.473], [0.841, 2.931, 23.192], [3.271, 2.939, 17.696], [9.74, 4.328, 18.45], [4.787, 4.679, 22.829], [6.083, 9.927, 23.198], [0.974, 5.832, 14.11], [10.465, 5.837, 15.7], [3.322, 1.179, 21.43], [4.617, 4.548, 17.368], [4.787, 8.178, 22.829], [7.263, 4.579, 17.534], [5.896, 8.835, 16.642], [1.032, 0.965, 19.064], [3.318, 4.684, 21.433], [0.84, 6.429, 23.193], [6.564, 1.911, 15.833], [0.793, 1.185, 21.235], [4.788, 1.178, 22.827], [1.216, 3.84, 13.639], [4.7, 2.881, 19.246], [8.571, 1.177, 21.44], [6.497, 8.285, 18.598], [3.642, 2.93, 23.243], [3.641, 6.432, 23.248], [3.263, 9.117, 12.963], [2.807, 2.51, 15.588], [3.678, 10.215, 16.462], [2.611, 4.982, 10.192], [7.648, 7.202, 12.312], [4.899, 1.564, 17.038], [10.428, 9.822, 18.815], [8.951, 5.989, 17.232], [2.71, 6.285, 14.887], [2.477, 1.025, 17.719], [10.397, 3.234, 11.806], [3.298, 6.23, 16.997], [2.18, 10.336, 14.744], [0.556, 8.896, 15.098], [3.867, 4.457, 14.622], [6.576, 4.737, 12.583]]}, "notes_on_the_results": {"known_limit": "Where our DFT code holds a lanthanide's 4f shell in the core, it uses pslibrary's PAW files with an added f projector. That projector was set by agreement with VASP, so a repeat in VASP isn't wholly independent. "}, "run_times": ["melt and quench of 2 cells with the learned potential PET-MAD, 64 runs (160 atoms): 2,062 to 4,887 s each on 4 vCPUs (AMD EPYC, Intel Xeon).", "r²SCAN relaxation in our DFT code, 120 runs (160 atoms): 135 to 909 s each on 16 vCPUs (AMD EPYC, Intel Xeon).", "HSE06 single point in our DFT code, 3 runs (160 atoms): 547 to 818 s each on 16 vCPUs (AMD EPYC)."]}